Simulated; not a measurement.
{"formula": "Sr8Cu4Mn6O15S4", "space_group": "C2/m", "property": "relaxed structure and formation energy", "method": {"name": "r²SCAN", "program": "dft", "known_error": "On oxides and halides in our tests, it missed measured formation enthalpies by 0.07 eV per atom and volumes by 1% on average. Its competing phases and elements may have used any of our builds. Put on one zero, their energies agreed within 0.13 meV per atom in nine of ten, but about one magnetic run in fifty ended in another state."}, "notes": ["A learned potential took the relaxation's first steps, and DFT finished it. No distortion of lower symmetry was looked for, except any that an order of spins or orbitals brings, so the crystal may be unstable against one.", "The hull is built from a list of measured and predicted phases of these elements, in the same method. Most of those were relaxed by a learned potential and then loosely by DFT, which in a few left the potential's cell as it was.", "In our tests the cohesive energies of 22 transition metals missed by 0.4 eV per atom on average, and a compound carries its elements' errors in proportion.", "The states at the Fermi level are averaged over about 0.1 eV.", "A label such as Sr1 counts that element's sites, in the structure's order.", "Without a U, r²SCAN can turn an insulating oxide or halide with moments into a metal.", "r²SCAN can give a metal moments that are too large, or that the real one lacks, and can choose the wrong order."], "caution": "Some of these results are doubtful; see the notes after them.", "structure": {"cell": {"a": 5.483, "b": 34.357, "c": 5.483, "beta": 90.3}, "sites": [["Sr", "8j", 0.2426, 0.0577, 0.7573], ["Sr", "8j", 0.2478, 0.1656, 0.7522], ["Cu", "4g", 0, 0.2501, 0], ["Cu", "4h", 0, 0.2501, 0.5], ["Mn", "4i", 0.242, 0, 0.2419], ["Mn", "8j", 0.2463, 0.388, 0.7463], ["O", "2a", 0, 0, 0], ["O", "2b", 0, 0.5, 0], ["O", "2c", 0, 0, 0.5], ["O", "4g", 0, 0.1145, 0], ["O", "4g", 0, 0.3817, 0], ["O", "4h", 0, 0.1183, 0.5], ["O", "4h", 0, 0.3783, 0.5], ["O", "8j", 0.219, 0.4463, 0.7192], ["S", "8j", 0.2495, 0.2089, 0.2499]], "relaxed_in": "r²SCAN", "before_relaxation": {"source": "a calculated one from the Materials Project", "space_group": "C2/m", "cell": {"a": 5.585, "b": 34.68, "c": 5.585, "beta": 90.34}, "sites": [["Sr", "8j", 0.2421, 0.0578, 0.7579], ["Sr", "8j", 0.2478, 0.1661, 0.7522], ["Cu", "4g", 0, 0.2502, 0], ["Cu", "4h", 0, 0.2499, 0.5], ["Mn", "4i", 0.2433, 0, 0.2433], ["Mn", "8j", 0.2462, 0.3865, 0.7462], ["O", "2a", 0, 0, 0], ["O", "2b", 0, 0.5, 0], ["O", "2c", 0, 0, 0.5], ["O", "4g", 0, 0.1168, 0], ["O", "4g", 0, 0.3794, 0], ["O", "4h", 0, 0.1206, 0.5], ["O", "4h", 0, 0.3763, 0.5], ["O", "8j", 0.2198, 0.4453, 0.7198], ["S", "8j", 0.2494, 0.21, 0.2497]]}}, "values": {"formation_energy_eV_per_atom": -2.219, "energy_above_hull_meV_per_atom": 20, "cohesive_energy_eV_per_atom": 5.02, "band_gap_eV": 0.0, "states_at_fermi_level_per_eV_per_atom": 0.06, "unenhanced_sommerfeld_coefficient_mJ_per_K2_per_mol_of_atoms": 0.14, "density_g_per_cm3": 5.32, "volume_Å3_per_atom": 13.96, "magnetic_order": "ferrimagnetic", "kind_of_order_is_decided_in_this_method": false, "net_moment_μB_per_formula_unit": 7.3, "dimensions_of_bonding": 3, "is_polar": false, "nearest_neighbours_Å": {"Mn–O": 1.87, "Cu–S": 2.39, "Sr–O": 2.47}, "neighbours": {"Sr1": "11 O at 2.63 to 2.97 Å", "Sr2": "4 O (1 at 2.47, 2 at 2.53 and 1 at 2.61 Å) and 4 S (2 at 3.11 and 2 at 3.13 Å)", "Cu1 and Cu2": "4 S at 2.39 to 2.40 Å and 4 Cu at 2.74 Å [CuS₄ tetrahedron]", "Mn1": "5 O (3 at 1.87, 1 at 1.94 and 1 at 1.95 Å) [MnO₅ square pyramid]", "Mn2": "5 O (1 at 1.93, 3 at 1.96 and 1 at 2.01 Å), 8 Sr (4 at 3.30, 2 at 3.31 and 2 at 3.33 Å) and 1 S at 3.33 Å", "O1, O2, O3, O4 and O8": "2 Mn at 1.87 to 2.01 Å (165 to 180° apart) and 4 Sr at 2.61 to 2.88 Å", "O5, O6 and O7": "2 Mn at 1.93 to 1.96 Å (160 to 167° apart) and 4 Sr (2 at 2.47 to 2.53 and 2 at 2.84 to 2.97 Å)", "S": "4 Cu (2 at 2.39 and 2 at 2.40 Å), 4 Sr (2 at 3.11 and 2 at 3.13 Å) and 1 Mn at 3.33 Å"}, "shortest_distances_of_other_pairs_Å": {"Sr–Cu": 3.48, "Sr–Sr": 3.71, "Mn–Mn": 3.74}, "lowest_mixture_of_other_formulas": [{"formula": "SrMnO3", "space_group": "C222_1", "share_of_atoms": 0.568, "formation_energy_eV_per_atom": -2.631, "structure_is_from": "the Materials Project"}, {"formula": "SrS", "space_group": "Fm-3m", "share_of_atoms": 0.205, "formation_energy_eV_per_atom": -2.464, "structure_is_from": "the Materials Project"}, {"formula": "Mn3O4", "space_group": "I4_1/amd", "share_of_atoms": 0.114, "formation_energy_eV_per_atom": -2.083}, {"formula": "Cu", "share_of_atoms": 0.1}, {"formula": "Cu3S2", "space_group": "P-42_1m", "share_of_atoms": 0.013, "formation_energy_eV_per_atom": -0.267, "structure_is_by_analogy": true}], "energy_above_that_mixture_meV_per_atom": 20}, "notes_on_the_results": {"notes": ["Through its 11 O, Sr1 shares faces with 6 Sr and 6 Mn, edges with 2 Mn, and corners with 11 Sr. Through its 4 O and 4 S, Sr2 shares faces with 5 Sr and 4 Mn, edges with 4 Cu, and corners with 8 Sr and 8 Cu. Through its 4 S, each Cu shares edges with 4 Sr and 4 Cu, and corners with 8 Sr, 4 Cu (Cu–S–Cu 108°) and 4 Mn. Through its 5 O, Mn1 shares faces with 4 Sr, edges with 4 Sr, and corners with 5 Mn (Mn–O–Mn 165 to 180°). Through its 5 O and 1 S, Mn2 shares faces with 8 Sr, and corners with 4 Cu and 5 Mn (Mn–O–Mn 160 to 175°).", "The formation energy is relative to fcc Sr (ferromagnetic in r²SCAN, unlike the real metal; the moments lower that metal by about 8 meV per Sr atom), fcc Cu, antiferromagnetic δ-Mn (lower in r²SCAN than its usual form), O₂ molecules and orthorhombic S₈.", "No other structure of this formula was found to lie lower.", "The magnetic order is undecided, since the lowest states are too close to rank with confidence.", "In its magnetic order, a distortion shifts atoms by up to 0.03 Å, which is averaged out in the structure that is given."]}, "run_times": {"relaxation_and_ground_state": ["The learned potential PET-OMat, first guess at the structure, which DFT may not use (37 atoms): 13 s on 4 vCPUs (AMD EPYC).", "r²SCAN single point, 40 runs (spin-polarised): from 17 s (37 atoms, 20 k-points) to 3.5 min (37 atoms, 196 k-points) on 16 vCPUs (AMD EPYC), summing to 59 min.", "r²SCAN relaxation, 10 runs (spin-polarised): from 93 s (37 atoms, 96 k-points, 6 steps) to 6.7 min (37 atoms, 96 k-points, 8 steps) on 16 vCPUs (AMD EPYC), summing to 38 min.", "r²SCAN single point with band energies (37 atoms, 196 k-points, bands at 162 k-points, spin-polarised): 5.7 min on 16 vCPUs (AMD EPYC).", "Together these used 28 vCPU-hours."]}}